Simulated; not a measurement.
{"series": "On the fivefold site of the (01-12) face of a trifluoride of corner-sharing octahedra, a metal atom takes 3 acac in exchange for the surface's halide", "what_changes": "the compound", "about": "These values are gathered from the members' own records, and the series may have further members that aren't given here. A pair of members is compared in the methods that have both. The methods disagree on it if two put it in opposite orders, each by more than any stated margin, and it's otherwise too close to tell if one is within that margin. Signs are counted likewise. A percentage is null where the mean size is within the margin. Agreement between methods doesn't show that they're right.", "quantities": [{"quantity": "the energy to take up the last ligand from its acid, in eV", "methods_and_checks": ["A model of a step in thermal atomic layer etching. Materials and reagents are varied systematically, so this pair needn't be a known or workable etch. Each value is the energy of its equation's right side less the left, so a large positive one is a very unfavourable step. What isn't in square brackets is a gas. Each gas is the one written molecule, though some would condense or form dimers, as those of Al and Ga do strongly. Plane-wave PAW DFT, with no zero-point terms. Learned potentials proposed the structures, r²SCAN+rVV10 converged them, and any other method is a single point on those. RPBE has no dispersion term, so can put a state that dispersion binds, as it does a large adsorbed molecule, far too high. This sort missed our check against the temperatures at which chlorosilanes and TiCl₄ begin to etch fluoride powders, which tests only an order. Over 17 cases, the energy of an atom's whole removal from one flat face in r²SCAN+rVV10 put 28 of 38 like pairs (74%) in the measured order, where the mark was 75% and chance gives 50%. Those cases rest on seven slabs, and no other ligand or sort of surface was tested. With two or more ligands on the atom, one search alone can miss a far lower form. "], "members": [{"member": "AlF₃", "note": "[Al with 2 acac] + Hacac → [Al with 3 acac] + HF. With 3 acac, the Al atom has moved 2.3 Å from its site, and is already partly removed. acac is acetylacetonate. By a learned potential, the surface with 3 acac on its Al atom and 3 F fewer is metastable by about 2.1 eV. Its own record lists a doubt.", "r²SCAN+rVV10": 1.33, "HSE06-D3(BJ)": 1.16, "rev-vdW-DF2": 1.18, "RPBE": 1.46, "ωB97M-V": 1.23}, {"member": "CrF₃", "note": "[Cr with 2 acac] + Hacac → [Cr with 3 acac] + HF. With 2 acac, 1 of the surface's own F has gone to a new site, and that state's energy includes this, on which the methods can differ much. With 3 acac, 1 of the surface's own F has gone to a new site, and that state's energy includes this, on which the methods can differ much. acac is acetylacetonate. By a learned potential, the surface with 2 acac on its Cr atom and 2 F fewer is metastable by about 1.2 eV. HSE06-D3(BJ) and rev-vdW-DF2 are less sure here. Its own record lists a doubt.", "r²SCAN+rVV10": 0.55, "HSE06-D3(BJ)": 1.15, "rev-vdW-DF2": 0.67}, {"member": "FeF₃", "note": "[Fe with 2 acac] + Hacac → [Fe with 3 acac] + HF. With 3 acac, the Fe atom has moved 6.5 Å from its site, and is already partly removed. acac is acetylacetonate. By a learned potential, the surface with 2 acac on its Fe atom and 2 F fewer is metastable by about 1.1 eV. HSE06-D3(BJ) is less sure here. Its own record lists a doubt.", "r²SCAN+rVV10": 1.05, "HSE06-D3(BJ)": 0.89, "rev-vdW-DF2": 0.78, "RPBE": 1.13}, {"member": "GaF₃", "note": "[Ga with 2 acac] + Hacac → [Ga with 3 acac] + HF. acac is acetylacetonate. By a learned potential, the surface with 3 acac on its Ga atom and 3 F fewer is metastable by about 2.9 eV.", "r²SCAN+rVV10": 1.12, "HSE06-D3(BJ)": 1.07, "rev-vdW-DF2": 0.93, "RPBE": 1.57, "ωB97M-V": 0.98}]}, {"quantity": "the energy for the atom to leave with its ligands, in eV", "methods_and_checks": ["A model of a step in thermal atomic layer etching. Materials and reagents are varied systematically, so this pair needn't be a known or workable etch. Each value is the energy of its equation's right side less the left, so a large positive one is a very unfavourable step. What isn't in square brackets is a gas. Each gas is the one written molecule, though some would condense or form dimers, as those of Al and Ga do strongly. Plane-wave PAW DFT, with no zero-point terms. Learned potentials proposed the structures, r²SCAN+rVV10 converged them, and any other method is a single point on those. RPBE has no dispersion term, so can put a state that dispersion binds, as it does a large adsorbed molecule, far too high. This sort missed our check against the temperatures at which chlorosilanes and TiCl₄ begin to etch fluoride powders, which tests only an order. Over 17 cases, the energy of an atom's whole removal from one flat face in r²SCAN+rVV10 put 28 of 38 like pairs (74%) in the measured order, where the mark was 75% and chance gives 50%. Those cases rest on seven slabs, and no other ligand or sort of surface was tested. With two or more ligands on the atom, one search alone can miss a far lower form. "], "members": [{"member": "AlF₃", "note": "[Al with 3 acac] → [vacancy] + Al(acac)₃. With 3 acac, the Al atom has moved 2.3 Å from its site, and is already partly removed. By a learned potential, the surface with 3 acac on its Al atom and 3 F fewer is metastable by about 2.1 eV. In r²SCAN+rVV10 the vacancy can heal by 0.7 eV. Its own record lists a doubt.", "r²SCAN+rVV10": 4.14, "HSE06-D3(BJ)": 3.69, "rev-vdW-DF2": 3.26, "RPBE": -0.14, "ωB97M-V": 4.13}, {"member": "CrF₃", "note": "[Cr with 3 acac] → [vacancy] + Cr(acac)₃. With 3 acac, 1 of the surface's own F has gone to a new site, and that state's energy includes this, on which the methods can differ much. In r²SCAN+rVV10 the vacancy can heal by 1.5 eV. HSE06-D3(BJ) and rev-vdW-DF2 are less sure here. Its own record lists a doubt. ", "r²SCAN+rVV10": 5.29, "HSE06-D3(BJ)": 3.9, "rev-vdW-DF2": 3.9, "RPBE": -1.21}, {"member": "FeF₃", "note": "[Fe with 3 acac] → [vacancy] + Fe(acac)₃. With 3 acac, the Fe atom has moved 6.5 Å from its site, and is already partly removed. In r²SCAN+rVV10 another spin of Fe(acac)₃ lies within 0.3 eV, which the other methods didn't calculate and may prefer. By a learned potential, the surface with 3 acac on its Fe atom and 3 F fewer is metastable by about 1.0 eV. In r²SCAN+rVV10 the vacancy can heal by 0.5 eV. HSE06-D3(BJ) is less sure here. Its own record lists a doubt.", "r²SCAN+rVV10": 3.45, "HSE06-D3(BJ)": 2.72, "rev-vdW-DF2": 2.68}, {"member": "GaF₃", "note": "[Ga with 3 acac] → [vacancy] + Ga(acac)₃. By a learned potential, the surface with 3 acac on its Ga atom and 3 F fewer is metastable by about 2.9 eV. In r²SCAN+rVV10 the vacancy can heal by 1.1 eV.", "r²SCAN+rVV10": 3.5, "HSE06-D3(BJ)": 2.87, "rev-vdW-DF2": 2.54, "RPBE": -1.18, "ωB97M-V": 3.58}]}, {"quantity": "the energy of the whole removal from this site, in eV", "methods_and_checks": ["A model of a step in thermal atomic layer etching. Materials and reagents are varied systematically, so this pair needn't be a known or workable etch. Each value is the energy of its equation's right side less the left, so a large positive one is a very unfavourable step. What isn't in square brackets is a gas. Each gas is the one written molecule, though some would condense or form dimers, as those of Al and Ga do strongly. Plane-wave PAW DFT, with no zero-point terms. Learned potentials proposed the structures, r²SCAN+rVV10 converged them, and any other method is a single point on those. RPBE has no dispersion term, so can put a state that dispersion binds, as it does a large adsorbed molecule, far too high. This sort missed our check against the temperatures at which chlorosilanes and TiCl₄ begin to etch fluoride powders, which tests only an order. Over 17 cases, the energy of an atom's whole removal from one flat face in r²SCAN+rVV10 put 28 of 38 like pairs (74%) in the measured order, where the mark was 75% and chance gives 50%. Those cases rest on seven slabs, and no other ligand or sort of surface was tested. With two or more ligands on the atom, one search alone can miss a far lower form. "], "members": [{"member": "AlF₃", "note": "[surface] + 3 Hacac → [vacancy] + Al(acac)₃ + 3 HF. In r²SCAN+rVV10 the vacancy can heal by 0.7 eV. Its own record lists a doubt.", "r²SCAN+rVV10": 4.48, "HSE06-D3(BJ)": 4.06, "rev-vdW-DF2": 3.86, "RPBE": 3.03, "ωB97M-V": 4.12}, {"member": "CrF₃", "note": "[surface] + 3 Hacac → [vacancy] + Cr(acac)₃ + 3 HF. In r²SCAN+rVV10 the vacancy can heal by 1.5 eV. HSE06-D3(BJ) and rev-vdW-DF2 are less sure here. Its own record lists a doubt. ", "r²SCAN+rVV10": 3.76, "HSE06-D3(BJ)": 3.62, "rev-vdW-DF2": 2.91, "RPBE": 2.02}, {"member": "FeF₃", "note": "[surface] + 3 Hacac → [vacancy] + Fe(acac)₃ + 3 HF. In r²SCAN+rVV10 another spin of Fe(acac)₃ lies within 0.3 eV, which the other methods didn't calculate and may prefer. In r²SCAN+rVV10 the vacancy can heal by 0.5 eV. HSE06-D3(BJ) is less sure here. Its own record lists a doubt.", "r²SCAN+rVV10": 3.62, "HSE06-D3(BJ)": 3.22, "rev-vdW-DF2": 3.0, "RPBE": 2.38, "ωB97M-V": 3.48}, {"member": "GaF₃", "note": "[surface] + 3 Hacac → [vacancy] + Ga(acac)₃ + 3 HF. In r²SCAN+rVV10 the vacancy can heal by 1.1 eV.", "r²SCAN+rVV10": 3.48, "HSE06-D3(BJ)": 3.07, "rev-vdW-DF2": 2.83, "RPBE": 2.12, "ωB97M-V": 3.17}], "agreement": {"margin": 0.03, "all methods but RPBE": {"on_each_member's_sign": {"agree": 4, "disagree": 0}, "on_each_pair's_order": {"agree": 5, "disagree": 1}}, "all methods": {"on_each_member's_sign": {"agree": 4, "disagree": 0}, "on_each_pair's_order": {"agree": 4, "disagree": 2}}, "HSE06-D3(BJ) against r²SCAN+rVV10": {"on_each_member's_sign": {"agree": 4, "disagree": 0}, "on_each_pair's_order": {"agree": 6, "disagree": 0}, "mean_difference": -0.343, "mean_absolute_difference_as_percent_of_the_mean_size": 8.9, "mean_absolute_difference_in_changes_between_members_as_percent_of_their_mean_size": 27.1}, "rev-vdW-DF2 against r²SCAN+rVV10": {"on_each_member's_sign": {"agree": 4, "disagree": 0}, "on_each_pair's_order": {"agree": 5, "disagree": 1}, "mean_difference": -0.685, "mean_absolute_difference_as_percent_of_the_mean_size": 17.9, "mean_absolute_difference_in_changes_between_members_as_percent_of_their_mean_size": 22.9}, "ωB97M-V against r²SCAN+rVV10": {"on_each_member's_sign": {"agree": 3, "disagree": 0}, "on_each_pair's_order": {"agree": 3, "disagree": 0}, "mean_difference": -0.27, "mean_absolute_difference_as_percent_of_the_mean_size": 7.0, "mean_absolute_difference_in_changes_between_members_as_percent_of_their_mean_size": 22.0}, "RPBE against r²SCAN+rVV10": {"on_each_member's_sign": {"agree": 4, "disagree": 0}, "on_each_pair's_order": {"agree": 4, "disagree": 2}, "mean_difference": -1.45, "mean_absolute_difference_as_percent_of_the_mean_size": 37.7, "mean_absolute_difference_in_changes_between_members_as_percent_of_their_mean_size": 50.6}}}, {"quantity": "the energy of the whole removal from the bulk crystal, in eV", "methods_and_checks": ["A model of a step in thermal atomic layer etching. Materials and reagents are varied systematically, so this pair needn't be a known or workable etch. Each value is the energy of its equation's right side less the left, so a large positive one is a very unfavourable step. What isn't in square brackets is a gas. Each gas is the one written molecule, though some would condense or form dimers, as those of Al and Ga do strongly. Plane-wave PAW DFT, with no zero-point terms. Learned potentials proposed the structures, r²SCAN+rVV10 converged them, and any other method is a single point on those. RPBE has no dispersion term, so can put a state that dispersion binds, as it does a large adsorbed molecule, far too high. This sort missed our check against the temperatures at which chlorosilanes and TiCl₄ begin to etch fluoride powders, which tests only an order. Over 17 cases, the energy of an atom's whole removal from one flat face in r²SCAN+rVV10 put 28 of 38 like pairs (74%) in the measured order, where the mark was 75% and chance gives 50%. Those cases rest on seven slabs, and no other ligand or sort of surface was tested. With two or more ligands on the atom, one search alone can miss a far lower form. "], "members": [{"member": "AlF₃", "note": "[Al's share of the crystal] + 3 Hacac → Al(acac)₃ + 3 HF. Its own record lists a doubt.", "r²SCAN+rVV10": 2.22, "HSE06-D3(BJ)": 1.96, "rev-vdW-DF2": 1.93, "RPBE": 1.61, "ωB97M-V": 1.91}, {"member": "CrF₃", "note": "[Cr's share of the crystal] + 3 Hacac → Cr(acac)₃ + 3 HF. HSE06-D3(BJ) is less sure here. Its own record lists a doubt.", "r²SCAN+rVV10": 1.27, "HSE06-D3(BJ)": 1.12, "rev-vdW-DF2": 0.81, "RPBE": 0.5, "ωB97M-V": 1.21}, {"member": "FeF₃", "note": "[Fe's share of the crystal] + 3 Hacac → Fe(acac)₃ + 3 HF. In r²SCAN+rVV10 another spin of Fe(acac)₃ lies within 0.3 eV, which the other methods didn't calculate and may prefer. HSE06-D3(BJ) is less sure here. Its own record lists a doubt.", "r²SCAN+rVV10": 1.69, "HSE06-D3(BJ)": 1.45, "rev-vdW-DF2": 1.35, "RPBE": 1.08, "ωB97M-V": 1.53}, {"member": "GaF₃", "note": "[Ga's share of the crystal] + 3 Hacac → Ga(acac)₃ + 3 HF.", "r²SCAN+rVV10": 1.65, "HSE06-D3(BJ)": 1.37, "rev-vdW-DF2": 1.32, "RPBE": 0.98, "ωB97M-V": 1.38}], "agreement": {"margin": 0.03, "all methods but RPBE": {"on_each_member's_sign": {"agree": 4, "disagree": 0}, "on_each_pair's_order": {"agree": 5, "disagree": 0, "too_close_to_tell": 1}}, "all methods": {"on_each_member's_sign": {"agree": 4, "disagree": 0}, "on_each_pair's_order": {"agree": 5, "disagree": 0, "too_close_to_tell": 1}}, "HSE06-D3(BJ) against r²SCAN+rVV10": {"on_each_member's_sign": {"agree": 4, "disagree": 0}, "on_each_pair's_order": {"agree": 6, "disagree": 0}, "mean_difference": -0.232, "mean_absolute_difference_as_percent_of_the_mean_size": 13.6, "mean_absolute_difference_in_changes_between_members_as_percent_of_their_mean_size": 14.2}, "rev-vdW-DF2 against r²SCAN+rVV10": {"on_each_member's_sign": {"agree": 4, "disagree": 0}, "on_each_pair's_order": {"agree": 5, "disagree": 0, "too_close_to_tell": 1}, "mean_difference": -0.355, "mean_absolute_difference_as_percent_of_the_mean_size": 20.8, "mean_absolute_difference_in_changes_between_members_as_percent_of_their_mean_size": 18.0}, "ωB97M-V against r²SCAN+rVV10": {"on_each_member's_sign": {"agree": 4, "disagree": 0}, "on_each_pair's_order": {"agree": 6, "disagree": 0}, "mean_difference": -0.2, "mean_absolute_difference_as_percent_of_the_mean_size": 11.7, "mean_absolute_difference_in_changes_between_members_as_percent_of_their_mean_size": 29.8}, "RPBE against r²SCAN+rVV10": {"on_each_member's_sign": {"agree": 4, "disagree": 0}, "on_each_pair's_order": {"agree": 6, "disagree": 0}, "mean_difference": -0.665, "mean_absolute_difference_as_percent_of_the_mean_size": 38.9, "mean_absolute_difference_in_changes_between_members_as_percent_of_their_mean_size": 18.7}}}, {"quantity": "the energy to take up the last ligand from another reagent, in eV", "methods_and_checks": ["A model of a step in thermal atomic layer etching. Materials and reagents are varied systematically, so this pair needn't be a known or workable etch. Each value is the energy of its equation's right side less the left, so a large positive one is a very unfavourable step. What isn't in square brackets is a gas. Each gas is the one written molecule, though some would condense or form dimers, as those of Al and Ga do strongly. Plane-wave PAW DFT, with no zero-point terms. Learned potentials proposed the structures, r²SCAN+rVV10 converged them, and any other method is a single point on those. RPBE has no dispersion term, so can put a state that dispersion binds, as it does a large adsorbed molecule, far too high. This sort missed our check against the temperatures at which chlorosilanes and TiCl₄ begin to etch fluoride powders, which tests only an order. Over 17 cases, the energy of an atom's whole removal from one flat face in r²SCAN+rVV10 put 28 of 38 like pairs (74%) in the measured order, where the mark was 75% and chance gives 50%. Those cases rest on seven slabs, and no other ligand or sort of surface was tested. With two or more ligands on the atom, one search alone can miss a far lower form. "], "members": [{"member": "AlF₃", "note": "[Al with 2 acac] + Sn(acac)₂ → [Al with 3 acac] + SnF(acac). With 3 acac, the Al atom has moved 2.3 Å from its site, and is already partly removed. By a learned potential, the surface with 3 acac on its Al atom and 3 F fewer is metastable by about 2.1 eV. Its own record lists a doubt.", "r²SCAN+rVV10": 1.1, "HSE06-D3(BJ)": 0.93, "rev-vdW-DF2": 0.92, "RPBE": 0.89, "ωB97M-V": 1.08}, {"member": "CrF₃", "note": "[Cr with 2 acac] + Sn(acac)₂ → [Cr with 3 acac] + SnF(acac). With 2 acac, 1 of the surface's own F has gone to a new site, and that state's energy includes this, on which the methods can differ much. With 3 acac, 1 of the surface's own F has gone to a new site, and that state's energy includes this, on which the methods can differ much. By a learned potential, the surface with 2 acac on its Cr atom and 2 F fewer is metastable by about 1.2 eV. HSE06-D3(BJ) and rev-vdW-DF2 are less sure here. Its own record lists a doubt.", "r²SCAN+rVV10": 0.32, "HSE06-D3(BJ)": 0.92, "rev-vdW-DF2": 0.41}, {"member": "FeF₃", "note": "[Fe with 2 acac] + Sn(acac)₂ → [Fe with 3 acac] + SnF(acac). With 3 acac, the Fe atom has moved 6.5 Å from its site, and is already partly removed. By a learned potential, the surface with 2 acac on its Fe atom and 2 F fewer is metastable by about 1.1 eV. HSE06-D3(BJ) is less sure here. Its own record lists a doubt.", "r²SCAN+rVV10": 0.83, "HSE06-D3(BJ)": 0.66, "rev-vdW-DF2": 0.52}, {"member": "GaF₃", "note": "[Ga with 2 acac] + Sn(acac)₂ → [Ga with 3 acac] + SnF(acac). By a learned potential, the surface with 3 acac on its Ga atom and 3 F fewer is metastable by about 2.9 eV.", "r²SCAN+rVV10": 0.89, "HSE06-D3(BJ)": 0.84, "rev-vdW-DF2": 0.67, "RPBE": 1.01, "ωB97M-V": 0.83}]}, {"quantity": "the energy of the whole removal from this site by that reagent, in eV", "methods_and_checks": ["A model of a step in thermal atomic layer etching. Materials and reagents are varied systematically, so this pair needn't be a known or workable etch. Each value is the energy of its equation's right side less the left, so a large positive one is a very unfavourable step. What isn't in square brackets is a gas. Each gas is the one written molecule, though some would condense or form dimers, as those of Al and Ga do strongly. Plane-wave PAW DFT, with no zero-point terms. Learned potentials proposed the structures, r²SCAN+rVV10 converged them, and any other method is a single point on those. RPBE has no dispersion term, so can put a state that dispersion binds, as it does a large adsorbed molecule, far too high. This sort missed our check against the temperatures at which chlorosilanes and TiCl₄ begin to etch fluoride powders, which tests only an order. Over 17 cases, the energy of an atom's whole removal from one flat face in r²SCAN+rVV10 put 28 of 38 like pairs (74%) in the measured order, where the mark was 75% and chance gives 50%. Those cases rest on seven slabs, and no other ligand or sort of surface was tested. With two or more ligands on the atom, one search alone can miss a far lower form. "], "members": [{"member": "AlF₃", "note": "[surface] + 3 Sn(acac)₂ → [vacancy] + Al(acac)₃ + 3 SnF(acac). In r²SCAN+rVV10 the vacancy can heal by 0.7 eV. Its own record lists a doubt.", "r²SCAN+rVV10": 3.79, "HSE06-D3(BJ)": 3.37, "rev-vdW-DF2": 3.07, "RPBE": 1.33, "ωB97M-V": 3.68}, {"member": "CrF₃", "note": "[surface] + 3 Sn(acac)₂ → [vacancy] + Cr(acac)₃ + 3 SnF(acac). In r²SCAN+rVV10 the vacancy can heal by 1.5 eV. HSE06-D3(BJ) and rev-vdW-DF2 are less sure here. Its own record lists a doubt. ", "r²SCAN+rVV10": 3.07, "HSE06-D3(BJ)": 2.94, "rev-vdW-DF2": 2.12, "RPBE": 0.32}, {"member": "FeF₃", "note": "[surface] + 3 Sn(acac)₂ → [vacancy] + Fe(acac)₃ + 3 SnF(acac). In r²SCAN+rVV10 another spin of Fe(acac)₃ lies within 0.3 eV, which the other methods didn't calculate and may prefer. In r²SCAN+rVV10 the vacancy can heal by 0.5 eV. HSE06-D3(BJ) is less sure here. Its own record lists a doubt.", "r²SCAN+rVV10": 2.94, "HSE06-D3(BJ)": 2.54, "rev-vdW-DF2": 2.21, "RPBE": 0.68, "ωB97M-V": 3.04}, {"member": "GaF₃", "note": "[surface] + 3 Sn(acac)₂ → [vacancy] + Ga(acac)₃ + 3 SnF(acac). In r²SCAN+rVV10 the vacancy can heal by 1.1 eV.", "r²SCAN+rVV10": 2.79, "HSE06-D3(BJ)": 2.39, "rev-vdW-DF2": 2.05, "RPBE": 0.42, "ωB97M-V": 2.73}], "agreement": {"margin": 0.03, "all methods but RPBE": {"on_each_member's_sign": {"agree": 4, "disagree": 0}, "on_each_pair's_order": {"agree": 5, "disagree": 1}}, "all methods": {"on_each_member's_sign": {"agree": 4, "disagree": 0}, "on_each_pair's_order": {"agree": 4, "disagree": 2}}, "HSE06-D3(BJ) against r²SCAN+rVV10": {"on_each_member's_sign": {"agree": 4, "disagree": 0}, "on_each_pair's_order": {"agree": 6, "disagree": 0}, "mean_difference": -0.337, "mean_absolute_difference_as_percent_of_the_mean_size": 10.7, "mean_absolute_difference_in_changes_between_members_as_percent_of_their_mean_size": 27.8}, "rev-vdW-DF2 against r²SCAN+rVV10": {"on_each_member's_sign": {"agree": 4, "disagree": 0}, "on_each_pair's_order": {"agree": 5, "disagree": 1}, "mean_difference": -0.785, "mean_absolute_difference_as_percent_of_the_mean_size": 24.9, "mean_absolute_difference_in_changes_between_members_as_percent_of_their_mean_size": 22.4}, "ωB97M-V against r²SCAN+rVV10": {"on_each_member's_sign": {"agree": 3, "disagree": 0}, "on_each_pair's_order": {"agree": 3, "disagree": 0}, "mean_difference": -0.0233, "mean_absolute_difference_as_percent_of_the_mean_size": 2.8, "mean_absolute_difference_in_changes_between_members_as_percent_of_their_mean_size": 21.0}, "RPBE against r²SCAN+rVV10": {"on_each_member's_sign": {"agree": 4, "disagree": 0}, "on_each_pair's_order": {"agree": 4, "disagree": 2}, "mean_difference": -2.46, "mean_absolute_difference_as_percent_of_the_mean_size": 78.2, "mean_absolute_difference_in_changes_between_members_as_percent_of_their_mean_size": 49.8}}}]}